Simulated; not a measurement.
{"formula": "ZrTe", "space_group": "Pnma", "property": "pair of antisites", "of": {"defect": "Te and Zr on each other's sites", "charge": 0}, "method": {"name": "r²SCAN supercell, relaxed in a fixed cell", "program": "dft", "known_error": "It wasn't checked against measurement; in our tests larger cells changed it by up to 0.52 eV, and may change it by more where the two atoms aren't neighbours or leave their sites."}, "notes": ["Two nearby atoms of unlike elements, from among Te and Zr, were exchanged in a supercell of 48 atoms that repeats every 10.2 Å, and all atoms were relaxed in the fixed cell.", "The values leave out spin–orbit coupling.", "The remaining notes are on the crystal's structure and ground state.", "A real form can lie above another if it is made at high pressure or temperature. DFT can also misrank two forms, as r²SCAN puts rutile above anatase, and hcp Co above bcc."], "values": {"energy_to_exchange_two_nearby_atoms_eV": 6.15}, "structure": {"cell": {"a": 7.438, "b": 3.812, "c": 6.993}, "sites": [["Zr", "4c", 0.0076, 0.25, 0.1876], ["Te", "4c", 0.2087, 0.25, 0.5752]], "relaxed_in": "r²SCAN", "starting_structure": "a measured one from the Crystallography Open Database"}, "ground_state": {"method": "r²SCAN", "program": "dft", "energy_above_hull_meV_per_atom": 25, "magnetic_order": "none"}, "notes_on_the_results": {"notes": ["The cheapest pair that stays exchanged is Te–Zr (3.10 Å), whose exchange takes 6.15 eV.", "The mean distance to the atoms that were nearest to each site goes from 2.98 to 3.04 Å with Zr on Te's site (1 Te and 5 Zr, which end at 2.89 to 3.17 Å) and from 2.98 to 3.16 Å with Te on Zr's site (1 Zr and 5 Te, which end at 2.89 to 3.47 Å). Those atoms are each site's nearest before the swap, and needn't be so afterwards. The distances that shorten by 0.4 Å or more, to under 3.6 Å, are 3 Te–Zr from 3.80 to 3.30 Å. One Te atom moves by 0.6 Å.", "A learned potential (PET-OMat) gave DFT its first guess, and found no other low minimum by pushing the atoms around this pair, leaving aside any in which it goes back. Te–Zr (2.95 Å), Te–Zr (2.88 Å) and Te–Zr (3.00 Å) don't count, since on relaxing one of the two atoms goes back to its own site. But the exchange of Te–Zr (2.95 Å) then leaves another defect, with an atom of Zr 2.6 Å from the nearest Zr site. That takes only about 3.6 eV, on the relaxation's k-points and with no further check, so the crystal may disorder more easily than its swap suggests.", "The remaining notes are on the crystal's structure and ground state.", "The crystal lies 25 meV per atom above another structure of this formula, a measured one (COD 1541211) in space group P-6m2."]}, "run_times": {"this_property": ["The learned potential PET-OMat, relaxations of a supercell with an antisite pair (48 atoms, 4 defect positions): 28 s on 16 vCPUs (Intel Xeon).", "r²SCAN relaxation in a fixed cell, 3 runs (48 atoms, 16 k-points): from 84 s (4 steps) to 24 min (17 steps) on 4 vCPUs (Intel Xeon), summing to 28 min.", "r²SCAN relaxation in a fixed cell, 3 runs (48 atoms, 16 k-points): from 80 s (12 steps) to 5.2 min (spin-polarised, 4 steps) on 16 vCPUs, summing to 8.6 min.", "r²SCAN single point, 4 runs: from 8 s (8 atoms, 96 k-points) to 11 min (48 atoms, 16 k-points, spin-polarised) on 4 vCPUs (Intel Xeon), summing to 21 min.", "r²SCAN single point, 5 runs (48 atoms): from 1.7 min (144 k-points) to 3.2 min (16 k-points, spin-polarised) on 16 vCPUs, summing to 13 min.", "Together these used 9.1 vCPU-hours.", "Its runs, timed or not, include those on the perfect crystal."]}}